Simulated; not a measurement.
{"formula": "MgAgAs", "space_group": "Pnma", "property": "band gap", "method": {"name": "HSE06, without phonons or spin–orbit coupling", "program": "dft", "known_error": "In our tests HSE06 closed several narrow gaps, of up to 0.3 eV, and an optical one of 0.75 eV. A zero can also be false where the real crystal has a lower symmetry."}, "caution": "The crystal's structure or ground state is in some doubt; see the notes after the results.", "values": {"band_gap_eV": 0.0}, "structure": {"cell": {"a": 7.028, "b": 4.083, "c": 7.948}, "sites": [["Mg", "4c", 0.049, 0.25, 0.1785], ["Ag", "4c", 0.1221, 0.25, 0.5576], ["As", "4c", 0.2257, 0.25, 0.8745]], "relaxed_in": "r²SCAN", "starting_structure": "a calculated one from the Open Quantum Materials Database"}, "ground_state": {"method": "r²SCAN", "program": "dft", "energy_above_hull_meV_per_atom": 100, "band_gap_eV": 0.0, "magnetic_order": "none"}, "notes_on_the_results": {"notes": ["The bands touch, cross or nearly do, so any gap is under 0.05 eV.", "The band edges aren't followed once the gap has closed, so how far the bands overlap or have crossed is unknown.", "The remaining notes are on the crystal's structure and ground state.", "The ground state's bands, in r²SCAN, touch or overlap only slightly, and that functional can close a real gap."]}, "run_times": {"this_property": ["HSE06 single point with band energies (12 atoms, 72 k-points, bands at 6 k-points): 40 s on 16 vCPUs (AMD EPYC)."]}}